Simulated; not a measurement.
{"formula": "Pd6Au5Zn", "space_group": "Cmmm", "property": "Bader charges", "method": {"name": "r²SCAN, with Bader's analysis of the density", "program": "our DFT code", "known_error": "In our tests on over 100 crystals, our DFT code's and VASP's mean charges of an element differed by 0.01 e in the median, and by about 0.3 e at most, in perchlorates, where our DFT code's match a calculation with all the electrons."}, "notes": ["A Bader charge is not an oxidation state: in a salt it's usually smaller, and in an alloy it also counts how the atoms share the space.", "Our own script averages the atoms' charges, and gives any maximum of the density on a bond between two like atoms of a non-metal or metalloid to those atoms.", "Electrons between the atoms, as in an electride, count as an atom's unless the density has a maximum there.", "The values leave out spin–orbit coupling."], "structure": {"cell": {"a": 4.468, "b": 13.413, "c": 6.385}, "sites": [["Pd", "4k", 0, 0, 0.2659], ["Pd", "8n", 0, 0.3395, 0.256], ["Au", "2b", 0.5, 0, 0], ["Au", "4i", 0, 0.1669, 0], ["Au", "4j", 0, 0.1707, 0.5], ["Zn", "2c", 0.5, 0, 0.5]], "relaxed_in": "r²SCAN", "starting_structure": "a calculated one from the Alexandria database"}, "values": {"mean_charges_e": {"Pd": 0.02, "Au": -0.14, "Zn": 0.59}, "mean_basin_volumes_Å3": {"Pd": 15.4, "Au": 17.5, "Zn": 11.5}}, "ground_state": {"method": "r²SCAN", "program": "our DFT code", "energy_above_hull_meV_per_atom": 18, "magnetic_order": "none"}, "run_times": {"this_property": ["Our DFT code, r²SCAN single point with Bader charges (12 atoms, 480 k-points): 17 s on 16 vCPUs (AMD EPYC)."]}}